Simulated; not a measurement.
{"formula": "MoMnGaC", "space_group": "P6_3mc", "property": "magnetocrystalline anisotropy and orbital moments", "method": {"name": "r²SCAN with spin–orbit coupling, in the projected form, by second variation, summed by tetrahedra", "program": "dft", "known_error": "On 20 ferromagnetic metals in our tests, given their measured structures and orders, it had the measured easy direction for 16 and the anisotropy constant within a factor of two for 10, but another order can reverse its sign. r²SCAN has no unique form for spins that can tilt. On 60 random magnets with small cells, in the DFT code but with smearing, older PAW data and coarser k-meshes, the spin–orbit part in its multicollinear form, which we trust less, differed from the projected form's by a median of 21%, and had the other sign for 6. In the projected form, second variation came within 10% of self-consistent runs for 56 of the 58 of those that had both."}, "notes": ["The anisotropy is for 0 K, and includes the dipolar energy. We haven't tested the orbital moments against measurements.", "The remaining notes are on the crystal's structure and ground state.", "r²SCAN can give a metal moments that are too large, or that the real one lacks, and can choose the wrong order."], "structure": {"cell": {"a": 2.993, "c": 12.676}, "sites": [["Mo", "2b", "1/3", "2/3", 0], ["Mn", "2b", "1/3", "2/3", 0.3254], ["Ga", "2b", "1/3", "2/3", 0.6673], ["C", "2a", 0, 0, 0.4042]], "relaxed_in": "r²SCAN", "starting_structure": "a calculated one from the Open Quantum Materials Database"}, "values": {"anisotropy_constant_MJ_per_m3": -0.61, "anisotropy_energy_meV_per_magnetic_atom": -0.19, "easy_plane_at_right_angles_to": "c", "direction_is_clear_of_the_k_point_error": true, "field_that_turns_it_out_of_the_plane_T": 3.1, "spin_magnetisation_T": 0.5, "orbital_moments_μB": {"spins along c": {"Mo": 0.0, "Mn": 0.016}, "spins along a": {"Mo": -0.002, "Mn": 0.027}}}, "ground_state": {"method": "r²SCAN", "program": "dft", "energy_above_hull_meV_per_atom": 54, "magnetic_order": "ferromagnetic"}, "notes_on_the_results": {"notes": ["Spin–orbit coupling is added to the collinear state by second variation. In r²SCAN the spin moments within atomic spheres are Mo −0.13, Mn 2.31, Ga −0.06, C −0.12 μB.", "The spins lie in the plane at right angles to c. Along c they cost 0.186 meV per magnetic atom more, so K = −0.61 MJ/m³, to within about 0.05 from the k-points and how they are summed.", "In meV per magnetic atom, the energy along a less that along c is made of −0.152 from spin–orbit coupling in second variation with smearing, +0.031 from removing the smearing and −0.066 from the dipolar fields between the atoms (without a sample's shape). Half the change in each element's spin–orbit energy is Mo −0.154, Mn +0.019, Ga −0.019, C +0.001. That splits what two elements cause together equally between them, and would add up to the first part if second order were exact.", "Orbital moments are means over a site's atoms, projected on orthogonalised (Löwdin) atomic orbitals, in second variation, and positive where parallel to the atom's spin.", "As a magnet it has no easy axis, and so no magnetic hardness.", "The dipolar part is summed over the spin density of the run without spin–orbit coupling. It leaves out each atom's field on itself, taking an atom to be all the points that lie nearest to it. With touching spheres as the atoms, it would be −0.062 meV per magnetic atom, in place of −0.066.", "In its projected form, r²SCAN sees the spin density only along the direction that is being tested, so a tilt of the spins away from that direction has no exchange field.", "The finest k-mesh has 11,907 points. The directions' energies are summed on it by tetrahedra, which have no smearing but converge more slowly with the k-mesh. The density, the spin and orbital moments and the elements' shares have a Gaussian smearing of 0.1 eV. The PAW data and the cutoff, of 528 eV, are the defaults of the DFT code."]}, "run_times": {"this_property": ["r²SCAN single point (8 atoms, 441 k-points, spin-polarised): 15 s on 4 vCPUs (Intel Xeon).", "NumPy and SciPy, dipolar sum over the spin density: 3 s on 4 vCPUs (Intel Xeon).", "r²SCAN single point with force-theorem magnetic anisotropy, continued from the converged state, 2 runs (8 atoms, 441 k-points, spin-polarised): 2.0 min (3,528-point k-mesh for the non-self-consistent bands) and 4.5 min (11,907-point k-mesh for the non-self-consistent bands) on 4 vCPUs (Intel Xeon).", "Together these used 27 vCPU-minutes."]}}